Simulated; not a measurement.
{"formula": "SmPO4", "space_group": "P2_1/c", "property": "refractive index and optical absorption", "method": {"name": "r²SCAN by independent particles, moved to HSE06's gap, without excitons, local fields, phonons or spin–orbit coupling", "program": "our DFT code"}, "notes": ["The 4f electrons of Sm are held in the core, so every transition from or to them is missing, and the real crystal can absorb light below these onsets.", "The onsets share the error of HSE06's gap. In our tests on 19 crystals other than halides to which it gave over 6 eV, HSE06 missed the measured gap, mostly an edge of absorption, by 0.65 eV on average, and was usually too narrow.", "The remaining notes are on the crystal's structure and ground state.", "Sm is calculated as trivalent, with its 4f electrons held in the core, so their moment and levels are left out. Its PAW file is pslibrary's, regenerated with an added f projector that was set by agreement with VASP.", "Sm's empty 4f level may really lie below the conduction band, and narrow the gap.", "The gap in r²SCAN is usually too narrow, unless a real 4f level lies inside it."], "values": {"refractive_index_at_long_wavelengths": 1.78, "electronic_permittivity": 3.17, "refractive_index_at_589_nm": 1.8, "refractive_index_at_589_nm_by_polarisation": {"along b": 1.78, "nearly perpendicular to the ab plane": 1.78, "at 3° from a": 1.83}, "birefringence_at_long_wavelengths": 0.05, "birefringence_at_589_nm": 0.053, "abbe_number": 68, "onset_of_direct_absorption_at_1_per_μm_eV": 7.82, "onset_above_band_gap_eV": 0.23, "onset_of_direct_absorption_at_10_per_μm_eV": 8.09, "direct_absorption_at_589_nm_per_μm": 0, "efficiency_of_an_ideal_solar_cell_0.5_μm_thick_by_direct_absorption_percent": 0.0}, "structure": {"cell": {"a": 6.35, "b": 6.899, "c": 8.049, "beta": 126.07}, "sites": [["Sm", "4e", 0.1846, 0.1559, 0.2824], ["P", "4e", 0.3104, 0.6615, 0.1975], ["O", "4e", 0.1183, 0.6656, 0.6174], ["O", "4e", 0.1878, 0.5034, 0.2501], ["O", "4e", 0.3396, 0.6025, 0.0277], ["O", "4e", 0.4097, 0.2109, 0.1223]], "relaxed_in": "r²SCAN", "starting_structure": "a measured one from the Crystallography Open Database"}, "ground_state": {"method": "r²SCAN", "program": "our DFT code", "energy_above_hull_meV_per_atom": 0, "magnetic_order_without_4f_moments": "none"}, "notes_on_the_results": {"notes": ["Every transition is moved up by 1.16 eV, which makes the least direct gap 7.64 eV, as in HSE06. The band gap in HSE06 is 7.59 eV, and without phonons nothing is absorbed between the two.", "The transition across r²SCAN's least direct gap, at Γ, is weak: its Kane energy 2|p|²/m is 0.18 eV, as a mean over polarisations. The first transition at that point whose mean Kane energy is 1 eV or more lies 1.05 eV higher.", "Some polarisation reaches 1 per μm at 7.75 eV, and at 7.85 eV all of them do, a spread of 0.10 eV. The first polarisation lies along b and the last at 10° from c, 90° apart.", "Up to 15 eV, the mean ε₂, smoothed, has a peak of 4.8 at 10.4 eV."], "on_the_method": {"known_error": "We have no test with 4f electrons held in the core, and in our tests on 54 other crystals with direct gaps over 1.2 eV, it missed the refractive index measured below the gap by 3% on average."}}, "run_times": {"this_property": ["Our DFT code, HSE06 single point with band energies (24 atoms, 3×3×3 k-mesh, bands at 9 k-points): 3.4 min on 16 vCPUs (AMD EPYC).", "Our DFT code, r²SCAN single point with independent-particle optics, 2 runs (24 atoms, 60 k-points): 30 s (1 k-point for the optics, 66 empty bands) and 14 min (89 empty bands) on 4 vCPUs (AMD EPYC).", "Together these used 1.9 vCPU-hours."]}}